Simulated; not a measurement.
{"formula": "W3Se4S2", "space_group": "P-6m2", "property": "phonon spectrum", "method": {"name": "harmonic phonons by finite displacements in r²SCAN+rVV10", "program": "Our DFT code for the forces and phonopy 4.13 for the interpolation, with our own scripts for the force constants and sums", "known_error": "In our tests of r²SCAN, 11 of 136 crystals with a measured structure had an imaginary mode, and in 7 crystals whose lowest mode was at 20i to 73i cm⁻¹, VASP's lay within 9 cm⁻¹ of it."}, "notes": ["The force constants are from frozen waves at 4 distinct wavevectors, on a superlattice that is at least 6 Å across.", "The LO–TO splitting is from Born charges and ε∞ found by perturbation theory in our DFT code with r²SCAN.", "The optical frequencies at Γ are without the shift of the longitudinal modes.", "The zone's boundary is listed only where a wave doubles the cell.", "The dispersion's lines are in the reciprocal axes of the conventional cell, and run from Γ up to the wave that doubles the primitive cell. A point with * is interpolated, which is least sure for the lowest branches, and can make a real mode imaginary. At ζ = 0 the longitudinal modes have their shift for that direction. On a superlattice under 10 Å across, a low mode with * can be off by half or more, as one was in our test of HfVGe.", "A negative frequency is an imaginary one.", "The values leave out spin–orbit coupling.", "The remaining notes are on the crystal's structure and ground state.", "With spin–orbit coupling a gap in r²SCAN+rVV10 is usually too narrow, so it needn't be nearer the real one than the gap without."], "caution": "Some of these results are doubtful; see the notes after them.", "structure": {"cell": {"a": 3.253, "c": 20.001}, "sites": [["W", "1a", 0, 0, 0], ["W", "2h", "1/3", "2/3", 0.3197], ["Se", "2g", 0, 0, 0.2356], ["Se", "2g", 0, 0, 0.4038], ["S", "2h", "1/3", "2/3", 0.0768]], "relaxed_in": "r²SCAN+rVV10", "starting_structure": "a calculated one from the Alexandria database"}, "values": {"has_imaginary_modes": true, "most_imaginary_frequency_cm-1": -9, "most_imaginary_at": "A", "highest_frequency_cm-1": 426, "optical_frequencies_at_gamma_cm-1": [4, 4, 21, 21, 29, 36, 176, 176, 177, 177, 251, 251, 251, 251, 253, 254, 288, 288, 313, 314, 342, 342, 419, 425], "highest_longitudinal_frequency_at_gamma_cm-1": 426, "frequencies_at_zone_boundary_cm-1": {"A": [-9, -9, 11, 11, 17, 19, 20, 20, 38, 176, 176, 177, 177, 251, 251, 251, 251, 253, 254, 288, 288, 313, 314, 342, 342, 419, 426], "L": [102, 103, 126, 128, 130, 131, 132, 138, 168, 197, 197, 217, 220, 237, 238, 246, 246, 265, 265, 269, 270, 310, 326, 333, 356, 359, 401], "M": [102, 103, 126, 128, 130, 131, 132, 138, 168, 197, 197, 217, 220, 237, 238, 246, 246, 265, 265, 269, 270, 310, 326, 333, 356, 359, 401]}, "dispersion_cm-1": {"(ζ, 0, 0)": {"ζ = 0": [0, 0, 0, 4, 4, 21, 21, 29, 36, 176, 176, 177, 177, 251, 251, 251, 252, 253, 254, 288, 288, 313, 314, 342, 343, 419, 425], "ζ = 1/4*": [71, 71, 78, 81, 87, 87, 103, 104, 124, 187, 187, 206, 207, 230, 231, 249, 249, 271, 272, 288, 289, 299, 317, 335, 349, 390, 410], "ζ = 1/2": [102, 103, 126, 128, 130, 131, 132, 138, 168, 197, 197, 217, 220, 237, 238, 246, 246, 265, 265, 269, 270, 310, 326, 333, 356, 359, 401]}, "(ζ, ζ, 0)": {"ζ = 0": [0, 0, 0, 4, 4, 21, 21, 29, 36, 176, 176, 177, 177, 251, 251, 251, 252, 253, 254, 288, 288, 313, 314, 342, 343, 419, 425], "ζ = 1/3*": [126, 127, 133, 134, 142, 143, 144, 165, 168, 208, 211, 216, 216, 219, 219, 251, 251, 259, 259, 270, 272, 322, 327, 332, 347, 349, 398], "ζ = 1/2": [102, 103, 126, 128, 130, 131, 132, 138, 168, 197, 197, 217, 220, 237, 238, 246, 246, 265, 265, 269, 270, 310, 326, 333, 356, 359, 401]}, "(0, 0, ζ)": {"ζ = 0": [0, 0, 0, 4, 4, 21, 21, 29, 36, 176, 176, 177, 177, 251, 251, 251, 251, 253, 254, 288, 288, 313, 314, 342, 342, 419, 426], "ζ = 1/4*": [-7, -7, 9, 9, 9, 20, 20, 25, 37, 176, 176, 177, 177, 251, 251, 251, 251, 253, 254, 288, 288, 313, 314, 342, 342, 419, 426], "ζ = 1/2": [-9, -9, 11, 11, 17, 19, 20, 20, 38, 176, 176, 177, 177, 251, 251, 251, 251, 253, 254, 288, 288, 313, 314, 342, 342, 419, 426]}}, "density_of_states": {"bin_width_cm-1": 25, "percent_of_modes": [0, 2, 3, 6, 10, 9, 3, 6, 10, 12, 13, 3, 5, 8, 4, 1, 4, 0], "percent_imaginary": "<0.1"}, "mean_frequency_cm-1": null, "zero_point_energy_meV_per_atom": null, "vibrational_entropy_J_per_K_mol_atoms": null, "isochoric_heat_capacity_J_per_K_mol_atoms": null}, "ground_state": {"method": "r²SCAN+rVV10", "program": "our DFT code", "energy_above_hull_meV_per_atom": 21, "magnetic_order": "none"}, "notes_on_the_results": {"notes": ["There are imaginary modes at 1 of the 4 wavevectors that were calculated. The lowest calculated mode is 9i cm⁻¹ at A. It has 58% of its kinetic energy on W and 38% on Se, and moves the atoms mostly perpendicular to c. So the crystal would probably distort at 0 K, unless zero-point motion prevents it. Heat can make such a structure stable, which harmonic phonons can't show.", "The sums over the modes don't count as values, since they need every mode to be real. With every imaginary mode taken as a real one of the same size, the sums over the zone give a mean frequency of 220 cm⁻¹, a zero-point energy of 40.9 meV per atom, and at 298 K an entropy of 27.8 and a heat capacity of 22.4 J/(K·mol of atoms). The lowest gap in the spectrum runs from 168 to 176 cm⁻¹.", "The remaining notes are on the crystal's structure and ground state.", "At its size, the gap in r²SCAN+rVV10 is typically 20 to 40% too narrow, by our tests, and can be under half the real one."]}, "run_times": {"this_property": ["Our DFT code, r²SCAN+rVV10 single point (9 atoms, 384 k-points): 26 s on 4 vCPUs (AMD EPYC).", "Our DFT code, r²SCAN+rVV10 single point, 33 runs: from 20 s (9 atoms, 384 k-points) to 64 s (18 atoms, 192 k-points) on 16 vCPUs, summing to 22 min.", "Our DFT code, r²SCAN DFPT permittivity and Born charges with their ground state (9 atoms, 200 k-points, further k-points of its own for the field's response): 26 s on 16 vCPUs (AMD EPYC).", "phonopy, phonon spectrum and thermal properties from given force constants (9 atoms): 2 s on 4 vCPUs (AMD EPYC).", "phonopy, phonon density of states from given force constants (9 atoms): 2 s on 4 vCPUs (AMD EPYC).", "phonopy, phonon dispersion from given force constants (9 atoms): 2 s on 4 vCPUs (AMD EPYC).", "Together these used 6.0 vCPU-hours."]}}